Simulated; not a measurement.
{"formula": "Mn2FeSbO6", "space_group": "P2_1/c", "property": "Mössbauer parameters", "of": {"nucleus": "121Sb"}, "method": {"name": "r²SCAN", "program": "dft", "known_error": "In our tests its isomer shifts missed 16 measured ones by 0.5 mm/s on average, and its quadrupole couplings missed 83 measured ones of various elements, three of them Sb's, by 10% in the median."}, "notes": ["Those differ slightly, which adds to the error of any difference between the runs, and can by itself fail a check.", "The parameters are for atoms at rest. Velocities are for the γ ray of 37.13 keV. They are calculated without the U, on the structure and in the magnetic order that r²SCAN+U gave. The coupling is eQVzz, for the ground level's tabulated quadrupole moment Q of −543 mb (Stone, IAEA, INDC(NDS)-0833, 2021).", "The hyperfine field rests on the calculated magnetic order, leaves out its orbital and dipolar parts, and isn't given as a value. At Sb in Pd₂MnSb it was 15% too large (Phys. Rev. C 13, OSTI 7362589).", "The isomer shift is against InSb, from the density at the nucleus by a straight line that is fitted to the measured shifts of 16 sites. In our tests that line put InSb itself at +0.47 mm/s, and not at zero. How well it ranks similar crystals hasn't been tested.", "Spin–orbit coupling is left out, which can move the gradients at and beside Sb. In our tests it moved some heavy elements' by next to nothing, and Bi's in Bi₂Se₃ by over half.", "The gradients are those of the magnetic state, whose order, uneven filling of the orbitals or slight distortion can give a site a gradient or an asymmetry that the structure's symmetry forbids.", "A range runs over a site's atoms, which the magnetic state makes differ.", "The remaining notes are on the crystal's structure and ground state.", "A real form can lie above another if it is made at high pressure or temperature. DFT can also misrank two forms, as r²SCAN puts rutile above anatase, and hcp Co above bcc.", "In our tests on oxides, the gap in r²SCAN with a U missed measured ones by 0.5 eV on average, and was about as often too wide as too narrow.", "r²SCAN+U can choose the wrong magnetic order, or give one to a crystal that really has none."], "caution": "The crystal's structure or ground state is in some doubt; see the notes after the results.", "values": {"sites": {"Sb": {"isomer_shift_mm_per_s": 7.81, "quadrupole_coupling_mm_per_s": -0.96, "Vzz_1e21_V_per_m2": 2.2, "asymmetry": {"from": 0.32, "to": 0.59}, "contact_hyperfine_field_T": null}}}, "structure": {"cell": {"a": 5.24, "b": 5.396, "c": 9.255, "beta": 124.11}, "sites": [["Mn", "4e", 0.2337, 0.0491, 0.7464], ["Fe", "2a", 0, 0, 0], ["Sb", "2d", 0.5, 0, 0.5], ["O", "4e", 0.128, 0.19, 0.4398], ["O", "4e", 0.2478, 0.6946, 0.4322], ["O", "4e", 0.3766, 0.0581, 0.2552]], "relaxed_in": "r²SCAN+U (U = 1.7 eV on Mn and 2.5 eV on Fe)", "starting_structure": "a calculated one from the Materials Project"}, "ground_state": {"method": "r²SCAN+U", "program": "dft", "energy_above_hull_meV_per_atom": 40, "magnetic_order": "antiferromagnetic"}, "notes_on_the_results": {"notes": ["At Sb the calculation gives a contact hyperfine field of size 0.0 to 1.1 T.", "By Löwdin's projections, Sb's valence shell holds 1.00 s and 1.84 p electrons, of which the p orbital along the axis of Vzz holds 0.61 electrons, and the two across it 0.62 each on average. These counts move charge from anions to cations, so they compare only between sites with like neighbours, and to about 0.03 electron. In our tests an imbalance of under 0.2 electron followed the gradient poorly. In a few test crystals an s electron was worth about −19 mm/s of shift, and a p electron +1.", "The remaining notes are on the crystal's structure and ground state.", "The crystal lies 40 meV per atom above another structure of this formula, one from the Materials Project in space group R3.", "In rougher runs, whose k-points may differ, another magnetic order has nearly the lowest one's energy, and a gap in r²SCAN+U that is about 0.3 eV narrower."]}, "run_times": {"this_property": ["r²SCAN single point, 2 runs (40 atoms, spin-polarised): 14 s (3×3×3 k-mesh) and 40 s (96 k-points) on 16 vCPUs (AMD EPYC).", "r²SCAN single point with electric field gradients (40 atoms, 96 k-points, spin-polarised): 53 s on 16 vCPUs (AMD EPYC).", "r²SCAN single point (40 atoms, 96 k-points, spin-polarised): 78 s on 16 vCPUs (AMD EPYC).", "Together these used 49 vCPU-minutes."]}}